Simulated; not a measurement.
{"formula": "SrAgCoF6", "space_group": "P4_2nm", "property": "magnetic ground state among collinear orders", "method": {"name": "r²SCAN+U (U = 2.3 eV on Co)", "program": "dft", "known_error": "On oxides and halides with a U in our tests, it told rightly whether a magnet has a net moment or is an antiferromagnet in 158 of 184, missed measured ordered moments by 0.3 μB on average, and gave an order to 10 of 11 that really have none. Its competing phases and elements may have used any of our builds. Put on one zero, their energies agreed within 0.13 meV per atom in nine of ten, but about one magnetic run in fifty ended in another state."}, "notes": ["The moments are spins alone, and a site's is that within a sphere whose radius is about 0.4 of its atom's shortest bond.", "A label such as F1 counts that element's sites, in the structure's order.", "In our tests on five chlorides and bromides, the gap in r²SCAN with a U was up to 1.5 eV too narrow. We have tested no fluoride, whose gap may be several eV too narrow."], "caution": "Some of these results are doubtful; see the notes after them.", "structure": {"cell": {"a": 5.167, "c": 10.469}, "sites": [["Ag", "2a", 0, 0, 0], ["Sr", "2a", 0, 0, 0.329], ["Co", "2a", 0, 0, 0.6636], ["F", "4c", 0.1792, 0.1792, 0.8017], ["F", "4c", 0.1804, 0.1804, 0.5251], ["F", "4c", 0.2435, 0.2435, 0.1664]], "relaxed_in": "r²SCAN+U (U = 2.3 eV on Co)", "starting_structure": "a calculated one from the Alexandria database"}, "values": {"magnetic_order": "antiferromagnetic", "kind_of_order_is_decided_in_this_method": true, "net_moment_μB_per_formula_unit": 0.0, "site_moments_μB": {"Co": [3.12, -3.12], "F1": [0.08, -0.08], "F2": [0.08, -0.08], "F3": [0.13, -0.13]}, "list_of_orders": [{"order": "the ground state's order (spins opposed in all of the Co–Co pairs at 5.17 Å and half at 6.38 Å)", "energy_meV_per_magnetic_atom": -2.7}, {"order": "spins opposed in half of the Co–Co pairs at 5.17 Å and half at 6.38 Å", "energy_meV_per_magnetic_atom": -1.5}, {"order": "spins opposed in none of the Co–Co pairs at 5.17 Å and all at 6.38 Å", "energy_meV_per_magnetic_atom": -0.3}, {"order": "spins opposed in none of the Co–Co pairs at 5.17 Å and half at 6.38 Å", "energy_meV_per_magnetic_atom": -0.2}, {"order": "parallel spins", "energy_meV_per_magnetic_atom": 0}]}, "ground_state": {"method": "r²SCAN+U", "program": "dft", "energy_above_hull_meV_per_atom": 59}, "notes_on_the_results": {"notes": ["By their coarse meshes of k-points, the list's energies can be several meV off.", "Spins are opposed in all of the Co–Co pairs at 5.17 Å and in half at 6.38 Å. The spins form (111) layers 1.7 Å apart, two up and two down.", "This is the lowest state found from eight collinear starts. The list's distances and energies, per Co, are from rougher runs with fewer k-points, on the structure relaxed from parallel spins. With the full k-points, and relaxed only where that promised a gain, this state lies 2.7 meV per Co below parallel spins. Relaxing this order promised next to no gain, so its structure is the one to which the parallel start relaxed. The list leaves out the state without moments, which lies at +552.", "The electrons with a U may settle in several states, and this is the lowest that a search found in this cell."]}}